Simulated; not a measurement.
{"formula": "PtHg", "space_group": "P4/mmm", "property": "relaxed structure and ground state", "method": {"name": "RPBE", "program": "dft", "in_general": "The crystal is relaxed with density functional theory in a plane-wave PAW code, using RPBE, a GGA functional, with spin. DFT starts from a learned potential's guess (PET-MAD or PET-OMat) where that lies near the starting structure, and from the starting structure too where the guess goes far. A few collinear magnetic orders are tried wherever a moment survives, and the relaxation keeps the starting symmetry unless such an order lowers it. All this is at 0 K, for perfectly ordered crystals, without zero-point energy, spin–orbit coupling, a Hubbard U or long-range dispersion forces."}, "values": {"volume_Å3_per_atom": 18.55, "density_g_per_cm3": 17.71, "formation_energy_eV_per_atom": 0.206, "band_gap_eV": 0.0, "magnetic_order": "none"}, "structure": {"cell": {"a": 3.058, "c": 3.967}, "sites": [["Pt", "1a", 0, 0, 0], ["Hg", "1d", 0.5, 0.5, 0.5]], "relaxed_in": "RPBE", "starting_structure": "a measured one from the Crystallography Open Database", "before_relaxation": {"space_group": "P4/mmm", "cell": {"a": 2.971, "c": 3.825}, "sites": [["Pt", "1a", 0, 0, 0], ["Hg", "1d", 0.5, 0.5, 0.5]]}}, "measured": ["Measured at an unlisted temperature: a = 2.971 Å and c = 3.825 Å (Monatshefte für Chemie 84, 692, 1953; COD 1523215). The relaxed volume is 9.9% larger."], "notes_on_the_results": {"notes": ["Relaxed PtHg: space group P4/mmm, 2 atoms in the primitive cell, 18.55 Å³ per atom, 17.71 g/cm³", "Neighbours: Pt has 8 Hg at 2.93 Å and 4 Pt at 3.06 Å [cuboctahedron]. Hg has 8 Pt at 2.93 Å and 4 Hg at 3.06 Å [cuboctahedron].", "Formation energy: 0.206 eV per atom, from fcc Pt (space group Fm-3m) and fcc Hg (space group Fm-3m, not its usual form).", "Magnetism: no moments. No lower state came from starting with parallel spins.", "Band gap (RPBE): none, so it is a metal. The density of states at the Fermi level, averaged over about 0.1 eV, is 0.26 per eV per atom."]}, "run_times": {"this_calculation": ["RPBE single point, 4 runs (2 atoms): from 3 s (256 k-points, spin-polarised) to 5 s (1,372 k-points, light settings) on 4 vCPUs, summing to 15 s.", "RPBE relaxation, 2 runs (2 atoms, 5 steps): 10 s (2,592 k-points) and 13 s (5,400 k-points) on 4 vCPUs (Intel Xeon).", "RPBE single point with band energies (2 atoms, 1,134 k-points, bands at 481 k-points): 6 s on 4 vCPUs (Intel Xeon).", "Together these used 2.9 vCPU-minutes."]}}